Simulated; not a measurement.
{"material": "amorphous Sb₆₀Se₂₀Te₂₀", "family": "selector and phase-change alloys", "design": {"base": "Sb", "second": "Se", "second_percent": 20, "third": "Te", "third_percent": 20, "fourth": null, "fourth_percent": 0}, "nominal_atomic_percent": {"Sb": 60.0, "Se": 20.0, "Te": 20.0}, "method": "One cell of this glass, which learned potentials quenched from the melt and DFT then relaxed. One cell's values scatter about the glass's. The melts were cooled under a load, which was chosen to bring six trial glasses near their measured densities. So fast a quench leaves more disorder than a real glass has, and the composition may really crystallise or unmix. The cells were relaxed in r²SCAN+rVV10 at one k-point, without spin, first by VASP and then more tightly by our DFT code, which moved this cell's atoms by up to 0.15 Å. The density, the neighbours, the spectrum and HSE06's levels are our DFT code's, of the cells as it left them. The moduli, the formation energy and any dielectric constant are VASP's, of the cells as VASP had left them. A cell counts as relaxed if no force is over 0.15 eV/Å. A learned potential proposes how the ions follow a strain or a field, and directions in which it slides are pinned. That can leave one cell's modulus a fifth too high. The moduli are Voigt's averages, an upper bound. Neighbours are counted within 0.4 Å of the sum of their covalent radii but not across four-membered rings, and their means are over the atoms. The mean bond length averages each kind of bond's median. The formation energy is from the elements' crystals and molecules, whose runs had their own cutoff and k-meshes, with no correction. The electrons' responses are plain r²SCAN's. The spectrum is our DFT code's, of independent electrons on a 2×2×2 mesh, with the empty bands raised by HSE06's shift. Tauc's line is fitted where α is 100,000 to 400,000 per cm. The index is at 1550 nm, from that spectrum alone. The index leaves out the defects' absorption, below the Tauc gap or under 0.25 eV in r²SCAN. A nearly gapless cell's index can be a fifth from the others'. In plain r²SCAN this cell's gap is 0.46 eV at Γ, but 0.37 eV on the spectrum's mesh, so a gap at Γ overstates its band gap.", "check_against_measurements": {"summary": "Against measurements on chalcogenide films and glasses, this method's mean error, and its root-mean-square error in a change, were: density 3% low and 4% (32 cases, and 1 with no value); Young's modulus 14% low and 20% (32 cases); index 7% high and 11% (18 cases); dielectric constant κ 4% high and 24% (8 cases, and 2 with no value); Tauc gap 22% low and 29% (27 cases). Over amorphous materials of all sorts, they were 1% high and 2% for 50 bond lengths, and 1% high and 13% for 53 coordination numbers. Between like materials the Tauc gap did no better than predicting no change. There were too few cases to judge dielectric constant κ. No formation energy or thermal conductivity was compared. The check didn't have our DFT code's relaxation, spectra and levels, so the errors with those are untested.", "properties": {"density": {"bar": "met", "least_change_taken_as_resolved": "10%"}, "Young's modulus": {"bar": "missed, with an error in a change of 20%, against a bar of 13% and 44% for predicting no change", "least_change_taken_as_resolved": "22%"}, "refractive index": {"bar": "missed, with an error in a change of 11%, against a bar of 3.5% and 22% for predicting no change", "least_change_taken_as_resolved": "13%"}, "mean bond length": {"bar": "missed, with an error in a change of 2.7% among films, against a bar of 2% and 22% for predicting no change", "least_change_taken_as_resolved": "4%"}, "mean coordination number": {"bar": "missed, with an error in a change of 13% (15% among films), against a bar of 10% and 69% for predicting no change", "least_change_taken_as_resolved": "17%"}}, "failed": {"Tauc gap, between like materials": "an error in a change of 29%, against a bar of 9% and 24% for predicting no change"}}, "atoms_in_the_cell": {"Sb": 60, "Se": 20, "Te": 20}, "density_g_per_cm3": 5.842, "youngs_modulus_gpa": null, "mean_coordination": 2.82, "mean_bond_length_angstrom": 2.827, "formation_energy_ev_per_atom": -0.015, "refractive_index": 5.172, "tauc_gap_ev": 0.566, "bulk_modulus_gpa": null, "shear_modulus_gpa": null, "hse06_gap_between_levels_at_gamma_ev": 0.691, "failures": ["It gave no response to a field. As VASP had left it, its electrons didn't converge along every axis, and its response is left out."], "structure_from_the_learned_potential": {"cubic_cell_side_angstrom": 14.603, "positions_angstrom": {"Sb": [[2.591, 13.98, 7.791], [13.771, 2.68, 0.763], [2.171, 0.313, 5.052], [2.113, 11.076, 9.775], [9.167, 3.591, 13.032], [0.313, 0.784, 8.749], [11.777, 7.203, 2.356], [7.62, 5.73, 11.636], [0.291, 12.916, 11.018], [4.467, 1.449, 6.805], [10.241, 11.826, 5.944], [6.854, 7.504, 0.66], [8.888, 14.289, 6.608], [11.778, 6.604, 11.971], [8.73, 14.24, 14.554], [0.762, 11.408, 3.541], [10.77, 13.433, 3.606], [12.617, 11.96, 9.55], [10.064, 2.216, 2.716], [12.746, 13.022, 14.401], [3.328, 4.974, 11.416], [3.703, 10.712, 12.232], [13.295, 4.807, 8.545], [0.465, 8.729, 10.345], [5.54, 1.858, 12.834], [0.695, 0.137, 1.082], [6.703, 9.758, 7.661], [1.943, 8.131, 6.185], [9.254, 3.208, 8.787], [14.43, 10.978, 13.249], [8.2, 5.27, 4.545], [7.565, 10.93, 5.076], [13.2, 13.545, 7.218], [13.801, 8.862, 1.098], [5.391, 8.82, 10.873], [4.518, 13.24, 1.94], [7.832, 13.244, 9.136], [8.479, 6.015, 8.828], [5.768, 12.636, 11.585], [6.786, 0.003, 3.308], [11.178, 3.606, 10.947], [1.055, 2.209, 12.662], [9.096, 4.787, 1.832], [11.358, 3.313, 6.822], [13.168, 9.149, 8.173], [7.824, 10.031, 11.96], [10.241, 12.165, 13.126], [5.452, 6.795, 5.262], [3.068, 3.885, 7.633], [13.992, 5.674, 3.501], [8.574, 12.293, 2.153], [5.778, 2.6, 4.032], [1.265, 4.543, 1.573], [4.15, 0.29, 10.78], [14.542, 6.325, 14.363], [12.223, 11.377, 2.129], [5.14, 6.884, 12.978], [3.48, 9.121, 1.741], [10.651, 13.735, 10.724], [10.212, 8.32, 5.98]], "Se": [[6.33, 13.497, 5.598], [10.925, 1.356, 0.456], [10.625, 5.728, 5.439], [5.993, 13.693, 14.014], [4.423, 9.211, 5.612], [12.059, 5.444, 0.097], [5.562, 11.95, 8.433], [12.111, 9.113, 4.452], [2.204, 14.537, 13.003], [9.089, 7.779, 12.699], [10.051, 10.23, 1.261], [5.57, 3.785, 10.854], [8.031, 1.52, 11.904], [11.294, 0.707, 7.803], [7.986, 2.824, 5.476], [11.523, 6.756, 9.278], [3.025, 3.687, 13.679], [1.92, 2.908, 10.253], [0.93, 8.223, 2.999], [8.256, 8.357, 4.286]], "Te": [[0.522, 2.797, 6.616], [14.493, 5.52, 11.641], [14.257, 14.118, 3.802], [4.731, 6.443, 2.204], [3.37, 12.341, 4.55], [6.085, 10.195, 0.585], [2.579, 8.087, 13.863], [6.301, 1.186, 8.963], [13.789, 6.777, 6.524], [12.115, 9.512, 12.185], [1.936, 11.71, 0.863], [0.552, 10.8, 6.751], [3.301, 1.2, 1.858], [2.546, 7.438, 8.874], [5.726, 5.717, 7.996], [12.781, 2.91, 3.487], [12.37, 1.149, 11.747], [2.961, 5.308, 5.124], [6.813, 3.197, 1.294], [9.093, 10.342, 9.375]]}}, "structure_relaxed_by_dft": {"cubic_cell_side_angstrom": 14.814, "positions_angstrom": {"Sb": [[2.543, 14.239, 7.816], [13.934, 2.601, 0.798], [2.169, 0.294, 5.067], [2.159, 11.292, 10.006], [9.185, 3.633, 13.179], [0.329, 0.957, 8.846], [11.998, 7.166, 2.412], [7.695, 5.832, 11.77], [0.223, 13.114, 11.141], [4.444, 1.432, 6.938], [10.319, 12.012, 5.883], [6.852, 7.706, 0.728], [8.844, 14.342, 6.716], [11.949, 6.825, 12.093], [8.923, 14.489, 14.726], [0.94, 11.62, 3.567], [10.961, 13.521, 3.51], [12.74, 12.347, 9.603], [10.133, 2.23, 2.581], [12.931, 13.209, 14.6], [3.476, 5.05, 11.578], [3.714, 10.908, 12.487], [13.417, 4.914, 8.711], [0.626, 8.9, 10.562], [5.642, 1.884, 12.984], [0.871, 0.106, 0.989], [6.876, 9.862, 7.699], [1.974, 8.472, 6.429], [9.365, 3.319, 8.951], [14.53, 11.174, 13.269], [8.371, 5.299, 4.678], [7.69, 10.958, 5.054], [13.342, 14.046, 7.35], [14.035, 8.76, 1.122], [5.439, 9.015, 11.128], [4.632, 13.514, 1.937], [7.903, 13.264, 9.265], [8.573, 6.111, 8.966], [5.781, 12.822, 11.894], [6.948, 14.682, 3.379], [11.229, 3.718, 11.171], [1.107, 2.382, 12.813], [9.139, 4.868, 1.917], [11.498, 3.338, 7.007], [13.428, 9.274, 8.47], [7.935, 10.147, 12.172], [10.482, 12.478, 13.261], [5.538, 6.912, 5.452], [3.103, 3.933, 7.708], [14.162, 5.588, 3.641], [8.801, 12.374, 2.01], [6.002, 2.512, 4.053], [1.145, 4.497, 1.711], [4.27, 0.284, 10.968], [14.612, 6.198, 14.64], [12.455, 11.492, 2.072], [5.167, 7.065, 13.215], [3.422, 9.085, 1.799], [10.876, 14.134, 10.93], [10.503, 8.375, 6.023]], "Se": [[6.444, 13.623, 5.697], [10.993, 1.524, 0.263], [10.82, 5.782, 5.488], [6.053, 14.0, 14.226], [4.505, 9.342, 5.781], [12.143, 5.421, 0.094], [5.683, 12.029, 8.518], [12.354, 9.127, 4.441], [2.14, 0.06, 13.27], [9.238, 7.907, 12.771], [10.32, 10.349, 1.14], [5.687, 3.845, 11.0], [8.108, 1.558, 12.033], [11.385, 0.831, 7.995], [8.231, 2.799, 5.42], [11.65, 6.852, 9.44], [3.084, 3.833, 13.84], [2.075, 2.953, 10.469], [0.897, 8.135, 2.987], [8.54, 8.508, 4.358]], "Te": [[0.537, 2.924, 6.763], [14.667, 5.62, 11.876], [14.522, 14.203, 3.814], [4.814, 6.48, 2.223], [3.477, 12.601, 4.626], [6.004, 10.377, 0.862], [2.573, 8.124, 14.082], [6.284, 1.086, 9.054], [14.007, 6.928, 6.792], [12.325, 9.759, 12.066], [1.914, 11.782, 0.918], [0.451, 10.909, 6.941], [3.36, 1.246, 1.924], [2.715, 7.712, 9.027], [5.83, 5.793, 8.141], [12.856, 2.852, 3.444], [12.632, 1.352, 11.837], [3.086, 5.386, 5.251], [6.953, 3.154, 1.394], [9.159, 10.493, 9.553]]}}, "structure_as_vasp_had_left_it": {"cubic_cell_side_angstrom": 14.799, "positions_angstrom": {"Sb": [[2.568, 14.19, 7.798], [13.892, 2.609, 0.783], [2.181, 0.312, 5.057], [2.144, 11.288, 10.01], [9.213, 3.579, 13.23], [0.348, 0.934, 8.835], [11.994, 7.171, 2.429], [7.713, 5.82, 11.802], [0.219, 13.138, 11.142], [4.481, 1.411, 6.91], [10.308, 12.003, 5.87], [6.841, 7.7, 0.727], [8.83, 14.336, 6.7], [11.939, 6.807, 12.118], [8.85, 14.418, 14.699], [0.85, 11.59, 3.586], [10.917, 13.519, 3.49], [12.728, 12.321, 9.588], [10.011, 2.262, 2.5], [12.884, 13.227, 14.602], [3.466, 5.044, 11.564], [3.712, 10.886, 12.488], [13.41, 4.913, 8.736], [0.586, 8.893, 10.552], [5.633, 1.902, 12.972], [0.819, 0.098, 1.023], [6.874, 9.84, 7.72], [2.0, 8.454, 6.426], [9.358, 3.322, 8.966], [14.52, 11.197, 13.288], [8.369, 5.309, 4.702], [7.664, 10.939, 5.052], [13.339, 14.013, 7.319], [14.007, 8.776, 1.106], [5.446, 9.006, 11.107], [4.607, 13.474, 1.945], [7.902, 13.266, 9.262], [8.57, 6.128, 8.983], [5.775, 12.811, 11.86], [6.941, 14.657, 3.371], [11.231, 3.719, 11.186], [1.136, 2.323, 12.818], [9.112, 4.949, 1.909], [11.498, 3.338, 7.014], [13.413, 9.274, 8.421], [7.93, 10.155, 12.186], [10.457, 12.428, 13.223], [5.541, 6.9, 5.405], [3.129, 3.909, 7.705], [14.061, 5.469, 3.685], [8.756, 12.296, 2.006], [6.001, 2.508, 4.069], [1.141, 4.475, 1.763], [4.238, 0.297, 10.965], [14.649, 6.205, 14.652], [12.427, 11.485, 2.075], [5.191, 7.034, 13.178], [3.377, 9.092, 1.757], [10.852, 14.123, 10.9], [10.504, 8.382, 6.04]], "Se": [[6.42, 13.591, 5.686], [10.946, 1.568, 0.202], [10.826, 5.783, 5.511], [6.068, 13.971, 14.212], [4.506, 9.328, 5.73], [12.15, 5.441, 0.099], [5.674, 12.017, 8.523], [12.362, 9.126, 4.451], [2.23, 0.02, 13.235], [9.228, 7.91, 12.804], [10.31, 10.311, 1.112], [5.692, 3.842, 10.987], [8.107, 1.532, 12.04], [11.372, 0.814, 7.967], [8.264, 2.786, 5.391], [11.659, 6.854, 9.438], [3.087, 3.823, 13.836], [2.048, 2.954, 10.455], [0.948, 8.267, 2.96], [8.553, 8.493, 4.35]], "Te": [[0.561, 2.893, 6.737], [14.66, 5.6, 11.884], [14.483, 14.251, 3.794], [4.769, 6.478, 2.214], [3.432, 12.556, 4.612], [6.074, 10.392, 0.756], [2.542, 8.113, 14.021], [6.311, 1.09, 9.051], [14.036, 6.899, 6.787], [12.345, 9.751, 12.024], [1.888, 11.788, 0.929], [0.475, 10.924, 6.917], [3.344, 1.231, 1.932], [2.752, 7.753, 9.038], [5.839, 5.789, 8.117], [12.776, 2.841, 3.429], [12.642, 1.342, 11.816], [3.067, 5.396, 5.256], [6.953, 3.175, 1.393], [9.152, 10.457, 9.539]]}}, "electronic_dielectric_constant": null, "notes_on_the_results": {"why_null": "Values of youngs_modulus_gpa, bulk_modulus_gpa and shear_modulus_gpa that aren't known to be sound are left out."}, "run_times": ["melt and quench on a learned NEP in LAMMPS, and an anneal on PET-MAD-S 1.6, 6 runs (100 atoms): 727 to 1,732 s each on 4 vCPUs (AMD EPYC, Intel Xeon).", "r²SCAN+rVV10 relaxation in our DFT code, 6 runs (100 atoms): 98 to 149 s each on 8 vCPUs (AMD EPYC).", "r²SCAN optical spectrum and HSE06 levels in our DFT code, 6 runs (100 atoms): 118 to 146 s each on 16 vCPUs (AMD EPYC)."]}